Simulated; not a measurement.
{"film": "Co", "face": "Co(0001)", "precursor": "Co(acac)3", "co_reactants": ["O2", "CH3OH"], "abbreviations": {"Hacac": "acetylacetone (enol), C5H8O2", "acac": "acetylacetonate, C5H7O2"}, "about": "A calculated cycle of thermal atomic layer deposition (ALD), in growth on one face of the film itself, so it says nothing of nucleation on another material. Its values are calculated, and use a measurement only where they say so. The precursor and the process may never have been tried, and volatility wasn't calculated. * marks an adsorbed species, (g) a gas and (s) a solid. Formulas show which atoms are joined, and no multiple bonds.", "caveat": "In rev-vdW-DF2's tests of this slab with Cl, CO and an adatom, a finer k-mesh than the energies' moved an energy of adsorption by up to 0.02 eV (1.2%), a wider cell (where the site was the same) by 0.01 eV (0.7%), and more held layers by 0.02 eV (0.9%), where the percentages are of those energies' mean size. r²SCAN+rVV10 makes the clean slab a stronger magnet than rev-vdW-DF2 does (1.80 μB an atom against 1.67), and can stand apart on it: counted from CH₄ and H₂, it puts a C atom 0.67 eV higher, against at most 0.13 on the pure metals without spin.", "series": ["Thermal ALD on Co(0001) with O2 and then CH3OH, in which the metal's precursor changes", "Thermal ALD on Co(0001) from Co(acac)3, in which the co-reactant changes", "Thermal ALD from Co(acac)3 and O2 and then CH3OH, in which the film or its face changes"], "conditions": "Co(acac)3 at 10 Pa for 2 s, then O2 at 100 Pa for 10 s, then CH3OH at 100 Pa for 10 s, each followed by 5 s in vacuum.", "method": {"slab": "The slab was cut from the crystal at rev-vdW-DF2's lattice (a = 2.478, c = 4.003 Å), and is 6.0 Å thick, with its lowest 50% of atoms held. It's a magnet in rev-vdW-DF2, with up to 1.7 μB on an atom, and the learned potentials that proposed its structures take no spin.", "dft": "Plane-wave PAW DFT in our DFT code. Each adsorbed fragment and each step was calculated alone on a slab about 11 to 14 Å wide. Learned potentials proposed poses and paths, and rev-vdW-DF2 gave the structures and the adsorbates' harmonic vibrations. r²SCAN+rVV10, optB88-vdW and RPBE are single points on those. optB88-vdW is close kin to rev-vdW-DF2, so their agreement shows little. RPBE has no dispersion, and can leave a molecule unbound on those structures, which acts as a false barrier to its landing, so its kinetics means little for bulky precursors.", "network": "The steps were listed by rule: the loss of each ligand, the scissions of small fragments, chosen transfers of H and of ligands, and the ways to volatile products. A step outside that list may be faster. A metal complex or silane that any of our cycles doses is taken only in the pose in which it lands, even where a step makes it on the face. Some have a form that is lower by 0.2 to about 2 eV, so such a step can be far too slow. A larger ligand breaks down only by the one or two routes that a rough search with the learned potential PET-MAD found easiest, and takes H in one order. That choice matters: for one Ru precursor, adding other cycles' carbon fragments cut the growth 7 to 600 times, and the precursor's own deposition thousands of times.", "rates": "Harmonic transition-state theory, on the adsorbates' own modes less a saddle's lowest, with those under 50 cm⁻¹ raised to that, and ideal gases with their full entropy. There's no tunnelling, and equivalent paths count once. Diffusion and a molecule's landing in its adsorbed state are assumed to have no barrier. An atom joins or leaves a solid, with no barrier, as a bare adatom. On a flat face a lone one usually lies well above the solid, so the last ligand may leave more easily at a real step or island. A metal atom can also do so with one of the face's O, as at a kink, and in a further run with one halogen. Either can give etching, which may or may not be real. Where DFT's layers of a compound film's own elements, or of Al or Zn, gather into islands, atoms also pass straight between those and the solids, which can speed etching as well as growth, though a step's values are a lone adatom's. Other atoms first have to leave theirs.", "simulation": "Our own mean-field rate equations, with 15 sites a nm² and nothing fitted to measurements, ran from the clean face for up to 100 cycles. Residues can go on building up for thousands, so even a growth that isn't marked as still changing may later fall, or stop. By-products never return, one with a metal, Si or B but no C or H leaves no faster than its vapour pressure in that functional allows (where it isn't also a reactant, and the calculated solids and 100 Pa of O2 can make it up; RPBE's is often many powers of ten above the others', and can give false etching), and the face keeps its structure. In a cycle, residues stay on top and block the face, and a solid that their chemical potentials favour is only noted. The precursor was also run by itself, on the steps that all its cycles on this face share, and once more with its metal's carbides, nitrides, oxides and phosphides free to grow and one atomic layer of the film within reach. Any carbon of its own can also become graphite, with no barrier, in a third such run, and in no other. In those three its own O, and its N except on a nitride, are crowded as its other fragments are. No other solid has a surface of its own, so the model can miss the growth of an oxide that ends a real window. The cycles ended sooner only where they repeated exactly, or were very slow to integrate. Any others are marked as still changing if their deposit varied by over 5% plus 0.005 atoms a nm² in the last 30, unless they swing. A swing's mean can depend on the time steps. Bare foreign adatoms that are under 1e-20 a site name no solid, unless the face also holds islands of them, or bare carbon chains.", "crowding": "A fragment's binding weakens as in DFT's layers of it, or of one with the same two or more atoms other than H, and steeply beyond the densest, which a small cell can make too sharp for a large ligand. Any other, and NH3, is raised by the layer's spreading pressure times its van der Waals footprint, and if it's volatile by at most its binding. Any attraction in DFT's layers is left out, unless single atoms gather into islands. A gas with a calculated vapour pressure counts as volatile above 1e-4 Pa, a sharp switch that can itself start or stop the growth. Only this cycle's own layers lend their curves, so another cycle on this face may crowd the same fragment differently. A molecule that may lie on top of the layer takes almost no room, so one that evaporates slowly can pile up past a layer. A metal complex's saddle is raised as its reactants are, and any other by the mean of its two sides. There are no hydrogen bonds between unlike species, so NH3 and H2O are hindered too much. In 5678 of our rev-vdW-DF2 calculations of a fragment or a saddle in a layer of another, made after this rule was chosen, the mean rise was 0.52 eV, and 0.80 eV by this rule, whose mean error was 0.50 eV (77% of the rises' mean size). 40% of those layers were of O, CO, Cl or F, and 75% on pure metals. A full layer can jam, since a step's products need their whole size in it, which can give a false lack of growth. Growth can be very sensitive to those sizes: making one residue 7% smaller cut one cycle's a hundredfold, and giving fragments that differ only in H their own sizes, in place of one, moved some onsets by over 200 K, in several functionals alike. The model also assumes that H crowds only H, that bare metal atoms crowd only each other, that a co-reactant's own O, N, halogen, Si, B, Al or Zn species crowd only each other (but for O beside a halide or oxide precursor), and that all the rest crowd each other. In DFT's layers those groups do crowd each other. The assumption stands in for a real layer's defects and for reactions on top of it, so the groups' amounts can add up to more than a real face holds. One further run has a single group. Where a layer was calculated in two cells, and its lone fragment binds more strongly in the wider one than in the narrower, that gain is left out, as is any smaller repulsion."}, "checks_against_measurements": ["This model missed our pass mark against published processes (70% of each outcome right, and temperatures within 50 K, better than guessing their median and 75% in order). So did an earlier version, whose cases guided its changes. It ran at its own doses, on flat faces, and is fitted to no case, but wasn't built blind to any. Growth counted, self-limited or not, at any temperature that the paper tried, unless one foreign solid stayed favoured. The figures are rev-vdW-DF2's. Its new cases are too few for a pass. Of 6 processes that grew the metal, it grew it in 3, but all of those are just old cases with one more dose. In 6 that grew an oxide or a nitride, it grew no metal, but nothing else either. For 7 precursors, its temperatures of decomposition were a mean 219 K from the published ones (42% of the absolute temperature; +162 K with its sign), or 120 K (23%; +40 K) if their carbon can become graphite, against 85 K for guessing their median. Many of the published ones are only upper bounds, and one is disputed. On the old cases, which are no test of the changes, it grew the metal in 19 of the 24 that did (RPBE in 4, and rev-vdW-DF2 in 2 if every adsorbate crowds every other), and wrongly in 3 of the 11 that didn't. It was off by 78 K (16%; +58 K) in 18 lowest reported temperatures of growth, against 47 K for guessing, and by 267 K (50%; +255 K) in 8 of decomposition, or 126 K (24%; +37 K) with graphite, against 86 K. Temperatures outside 50 to 650 °C count as those ends, and without graphite 9 of the 15 precursors didn't decompose below 650 °C. Most of the processes that grew the metal burn the ligands of Ru, Rh or Ir, and none confirms the model's growth from a chloride, or of a silicide or an aluminide.", "The model also missed our pass mark on published processes for Co, Cu, Ni, Pt, W and four nitrides, with no silicide or aluminide among them. They were listed beforehand, but the model was then changed after runs on closely related cycles, and a few weren't calculated. In rev-vdW-DF2 it grew the metal in 13 of 15 that did (7 if every adsorbate crowds every other, and 4 in RPBE), though two of those were only a Cu precursor's own decomposition. The count stayed at 13 until more of nitrogen's steps were added, which made it 14, but that came after these results had been seen, so the gain is no test. It grew the metal in just 2 of 12 more that had been set aside as poorer tests. It grew a conducting nitride in 2 of 10 that did, and only from 450 °C. Of 28 that gave an oxide, another nitride or nothing, it wrongly grew the conductor in 11 (4 with that crowding), and nothing in 14. With O₂ or O₃ as the only co-reactant, all 12 processes of Co, Cu, Ni and W really gave oxides, but it gave the metal in 7. It was off by a mean 122 K (23% of the absolute temperature; +89 K with its sign) in 11 lowest reported temperatures of growth, most of all on the nitrides, against 79 K for guessing their median. In 11 temperatures of decomposition, many only bounds and none on Cu or Ni, it was off by 264 K (51%; +264 K), or 135 K (26%; +84 K) with graphite, against 66 K. Those figures count as 650 °C the 2 that didn't grow below that, and the 7 that didn't decompose (1 with graphite).", "Against the tabulated enthalpies of 26 whole reactions of 12 precursors (halides, carbonyls and RuO₄), for each molecule of precursor, the mean absolute error was 1.57 eV (47% of the mean size) in rev-vdW-DF2, 1.59 (47%) in r²SCAN+rVV10, 1.94 (57%) in optB88-vdW and 1.76 (52%) in RPBE. Every one was too far uphill in every method, so the methods' spread doesn't show this error. VASP repeated three of them in all but RPBE, and was a further 0.05 to 0.36 eV uphill (2% to 13% of the error). In rev-vdW-DF2, 93 differences between them of over 0.3 eV (5.1 on average) were 15% off, and 95% had the right sign. So rev-vdW-DF2 missed our pass mark (0.5 eV and 15%). For 3 that burn two precursors' ligands, the mean absolute error was 5.53 eV (8.9% of the mean size) in rev-vdW-DF2, 4.46 (7.1%) in r²SCAN+rVV10, 5.67 (9.1%) in optB88-vdW and 4.88 (7.8%) in RPBE. So rev-vdW-DF2 missed our pass mark (the same).", "Against 15 barriers of small molecules on Ru, Rh, Ir and NiAl, derived from measurements (three are those of functionals that match molecular beams, one of them RPBE), the mean absolute error was 0.41 eV (46% of the mean size) in rev-vdW-DF2, 0.50 (55%) in r²SCAN+rVV10, 0.35 (39%) in optB88-vdW and 0.16 (18%) in RPBE. On average rev-vdW-DF2 put the 7 from the gas 0.56 eV (77%) too low, the 5 splittings on the surface 0.29 eV (31%) too low and the 3 recombinations 0.28 eV (22%) too high. In rev-vdW-DF2, 29 differences between them of over 0.2 eV (0.87 on average) were 58% off, and 86% had the right sign. So rev-vdW-DF2 missed our pass mark (0.2 eV and 25%, with differences under 50% off and 85% right in sign). RPBE met it. Trends between faces are barely tested. No measured case had a halogen, a precursor or a large ligand, or was on Mo or a silicide.", "Against 9 binding energies of H, O and small molecules on Ru, Rh and Ir, derived from measurements, the mean absolute error was 0.33 eV (29% of the mean size) in rev-vdW-DF2, 0.49 (43%) in r²SCAN+rVV10, 0.33 (29%) in optB88-vdW and 0.29 (25%) in RPBE. In rev-vdW-DF2, all of them were too strong. RPBE's error is mostly that of NH₃ and two alkanes, which it binds too weakly or not at all. In rev-vdW-DF2, 7 differences between them of over 0.2 eV (0.61 on average) were 25% off, and 100% had the right sign. So rev-vdW-DF2 missed our pass mark (0.2 eV and 25%, with differences under 50% off and 85% right in sign). Trends between faces are barely tested. No measured case had a halogen, a precursor or a large ligand, or was on Mo or a compound."], "this_network": {"fragments": 73, "steps": {"with a saddle": 127, "with no saddle on their lowest proposed path": 4, "with an estimated top": 9}, "layers": 11}, "how_steps_are_given": "Each functional's list is the reaction energy and the barrier (electronic, in eV), and log10 of the rate constant per second at 200, 300 and 400 °C. All are for the bare face, and count from reactants that lie apart, so crowding changes them. A rate is the constant times each reactant's coverage, and a landing's is for one site at its dose's pressure. The bonds and the prefactor are rev-vdW-DF2's, and the prefactor goes with the electronic barrier at 300 °C. The lists of fastest steps rank only scissions, chosen transfers and desorption, and not additions or most other reverse steps, which may be faster.", "cycle": {"simulation": "rev-vdW-DF2's at 300 °C", "outcome": "self-limited growth", "its last cycle's balance for each Co atom, to two figures, without traces but with side reactions, which an endless supply of gas can make huge": "Co(acac)3(g) + 290 CH3OH(g) + 15 O2(g) → Co(s) + 20 CO2(g) + 0.088 HCHO(g) + 280 CO(g) + 590 H2(g) + 0.86 H2O(g)", "route": "One closed route along that cycle's net flows, for one unit of Co. Others run beside it, so its net reaction needn't be the balance. On balance this route takes up no CH3OH.", "net": {"reaction": "Co(acac)3(g) + 9 O2(g) → Co(s) + 9 CO2(g) + 6 CO(g) + 21/2 H2(g)", "electronic energy, and free energy at 200, 300 and 400 °C with each gas at 1 bar, in eV": {"rev-vdW-DF2": [-25.26, -37.41, -39.47, -41.55], "r²SCAN+rVV10": [-23.05, -35.2, -37.26, -39.34], "optB88-vdW": [-25.61, -37.75, -39.81, -41.89], "RPBE": [-27.16, -39.3, -41.37, -43.45]}, "agreement": "The functionals agree on the sign at 300 °C, where they differ by up to 4.11 eV, or 10% of its mean size.", "by_other_methods": {"about": "Enthalpy at 298 K, partly from measurement. The gases and the solid's free atoms are in each method, in Gaussians, with rev-vdW-DF2's vibrations. The atoms condense by their elements' measured enthalpies of sublimation (CRC Handbook, 2000), and a compound forms from its elements in rev-vdW-DF2. It has no spin–orbit coupling, whose lowering of a heavy atom would put deposition further downhill. No rate or simulation uses it. Against the tabulated enthalpies of 12 reductions of gaseous halides and oxides by H₂, the mean absolute error was 0.46 eV (20% of the mean size) in ωB97M-V, 0.55 (23%) in ωB97M(2) and 0.35 (15%) in CCSD(T). So ωB97M-V missed our pass mark (0.5 eV and 15%). On the 26 reactions by which the slabs' methods were checked, the mean absolute error was 0.72 eV (21% of the mean size) in ωB97M-V, 0.85 (25%) in ωB97M(2) and 0.32 (9.4%) in CCSD(T). On the 3 that burn ligands, the mean absolute error was 1.68 eV (2.7% of the mean size) in ωB97M-V, 1.68 (2.7%) in ωB97M(2) and 0.32 (2.1%) in CCSD(T) (on the 1 that gave a value). No scored case had Rh or Ir. The double hybrid ωB97M(2) can break down on Ni and Co complexes: it gives 4.0 eV for Ni(CO)4 → Ni + 4 CO, over twice CCSD(T)'s 1.9. No scored case had Co.", "enthalpy_at_25_°C_eV": {"ωB97M-V": -30.4, "ωB97M(2)": -30.11}}}, "doses": [{"dose": "Co(acac)3", "sum": "Co(acac)3(g) → Co(s) + 6 CO(g) + 21/2 H2(g) + 9 C*", "steps": [{"step": "Co(acac)3(g) → Co(acac)3*", "rev-vdW-DF2": [-2.61, 0.0, 3.6, 3.6, 3.6], "r²SCAN+rVV10": [-3.41, 0.0, 3.6, 3.6, 3.6], "optB88-vdW": [-2.55, 0.0, 3.6, 3.6, 3.6], "RPBE": [1.96, 1.96, -24.6, -21.2, -18.7]}, {"step": "Co(acac)3* → Co(acac)2* + acac*", "note": "Its lowest proposed path only rose, with no saddle, so the barrier is a lower bound for that path.", "rev-vdW-DF2": [-0.54, 0.28, 9.9, 10.4, 10.7], "r²SCAN+rVV10": [-0.17, 0.4, 8.6, 9.3, 9.8], "optB88-vdW": [-0.4, 0.27, 10.0, 10.5, 10.8], "RPBE": [-0.06, 0.15, 11.2, 11.5, 11.7], "log10_prefactor": 12.8}, {"step": "Co(acac)2* → Co(CH3C(O)CHC(CH2)O)(acac)* + H*", "rev-vdW-DF2": [-0.37, 0.32, 10.5, 10.9, 11.2], "r²SCAN+rVV10": [-0.37, 0.38, 9.9, 10.4, 10.7], "optB88-vdW": [-0.29, 0.43, 9.4, 10.0, 10.4], "RPBE": [-0.11, 0.6, 7.6, 8.5, 9.1], "bonds_at_the_saddle": "C–H 1.46 Å", "log10_prefactor": 13.7}, {"step": "Co(CH3C(O)CHC(CH2)O)(acac)* → Co(acac)* + CH3C(O)CHC(CH2)O*", "note": "Its lowest proposed path only rose, with no saddle, so the barrier is a lower bound for that path.", "rev-vdW-DF2": [0.42, 0.75, 6.0, 7.2, 8.1], "r²SCAN+rVV10": [0.27, 0.29, 10.9, 11.3, 11.6], "optB88-vdW": [0.57, 0.84, 5.0, 6.5, 7.5], "RPBE": [0.26, 0.73, 6.1, 7.4, 8.2], "log10_prefactor": 13.8}, {"step": "Co(acac)* → Co(CH3C(O)CHC(CH2)O)* + H*", "rev-vdW-DF2": [-0.4, 0.44, 9.1, 9.8, 10.3], "r²SCAN+rVV10": [-0.47, 0.38, 9.8, 10.4, 10.8], "optB88-vdW": [-0.26, 0.45, 9.0, 9.7, 10.2], "RPBE": [-0.11, 0.32, 10.4, 10.9, 11.2], "bonds_at_the_saddle": "C–H 1.44 Å", "log10_prefactor": 13.7}, {"step": "Co(CH3C(O)CHC(CH2)O)* → Co* + CH3C(O)CHC(CH2)O*", "rev-vdW-DF2": [0.38, 0.68, 4.9, 6.2, 7.1], "r²SCAN+rVV10": [0.38, 0.38, 8.3, 9.0, 9.5], "optB88-vdW": [0.34, 0.62, 5.5, 6.7, 7.5], "RPBE": [0.35, 0.68, 4.8, 6.1, 7.0], "bonds_at_the_saddle": "Co–O 2.65 Å", "log10_prefactor": 12.1}, {"step": "acac* → CH3C(O)CHC(CH2)O* + H*", "rev-vdW-DF2": [-0.12, 0.85, 5.8, 7.1, 8.1], "r²SCAN+rVV10": [-0.06, 0.93, 4.9, 6.4, 7.5], "optB88-vdW": [0.0, 0.94, 4.8, 6.3, 7.4], "RPBE": [0.15, 1.02, 3.9, 5.6, 6.8], "bonds_at_the_saddle": "C–H 1.54 Å", "log10_prefactor": 14.6}, {"step": "CH3C(O)CHC(CH2)O* → CH2C(O)CHC(CH2)O* + H*", "times": "3", "rev-vdW-DF2": [-0.13, 0.78, 6.0, 7.2, 8.1], "r²SCAN+rVV10": [-0.29, 0.96, 4.1, 5.7, 6.8], "optB88-vdW": [-0.01, 0.84, 5.4, 6.7, 7.7], "RPBE": [0.14, 0.9, 4.7, 6.2, 7.2], "bonds_at_the_saddle": "C–H 1.51 Å", "log10_prefactor": 14.1}, {"step": "CH2C(O)CHC(CH2)O* → CH2C(O)CHC(CH)O* + H*", "times": "3", "rev-vdW-DF2": [0.21, 0.79, 6.2, 7.5, 8.4], "r²SCAN+rVV10": [0.13, 0.98, 4.2, 5.8, 7.0], "optB88-vdW": [0.27, 0.86, 5.5, 6.9, 7.8], "RPBE": [0.32, 0.91, 4.9, 6.4, 7.5], "bonds_at_the_saddle": "C–H 1.76 Å", "log10_prefactor": 14.5}, {"step": "CH2C(O)CHC(CH)O* → CH2C(O)CHC(C)O* + H*", "times": "3", "rev-vdW-DF2": [0.07, 0.61, 7.7, 8.7, 9.4], "r²SCAN+rVV10": [0.25, 0.79, 5.8, 7.1, 8.0], "optB88-vdW": [0.12, 0.66, 7.1, 8.2, 9.0], "RPBE": [0.15, 0.7, 6.7, 7.8, 8.7], "bonds_at_the_saddle": "C–H 1.65 Å", "log10_prefactor": 14.0}, {"step": "CH2C(O)CHC(C)O* → CH2C(O)CHCO* + C*", "times": "3", "rev-vdW-DF2": [0.25, 0.93, 4.1, 5.8, 7.0], "r²SCAN+rVV10": [0.81, 1.36, -0.5, 2.0, 3.7], "optB88-vdW": [0.25, 0.93, 4.1, 5.8, 7.0], "RPBE": [0.27, 0.91, 4.3, 6.0, 7.2], "bonds_at_the_saddle": "C–C 2.03 Å", "log10_prefactor": 14.0}, {"step": "CH2C(O)CHCO* → CHC(O)CHCO* + H*", "times": "3", "rev-vdW-DF2": [0.31, 0.81, 6.2, 7.4, 8.3], "r²SCAN+rVV10": [0.56, 1.13, 2.8, 4.6, 5.9], "optB88-vdW": [0.36, 0.87, 5.6, 6.9, 7.9], "RPBE": [0.43, 0.96, 4.6, 6.1, 7.2], "bonds_at_the_saddle": "C–H 1.77 Å", "log10_prefactor": 14.6}, {"step": "CHC(O)CHCO* → OCCHCO* + CH*", "times": "3", "rev-vdW-DF2": [-0.31, 0.33, 9.9, 10.5, 10.9], "r²SCAN+rVV10": [-0.05, 0.34, 9.7, 10.4, 10.8], "optB88-vdW": [-0.33, 0.37, 9.4, 10.1, 10.5], "RPBE": [-0.4, 0.26, 10.6, 11.0, 11.4], "bonds_at_the_saddle": "C–C 1.80 Å", "log10_prefactor": 13.3}, {"step": "OCCHCO* → CHCO* + CO*", "times": "3", "rev-vdW-DF2": [-0.78, 0.45, 9.2, 10.0, 10.6], "r²SCAN+rVV10": [-0.72, 0.51, 8.6, 9.5, 10.1], "optB88-vdW": [-0.73, 0.47, 8.9, 9.8, 10.4], "RPBE": [-0.91, 0.27, 11.1, 11.5, 11.9], "bonds_at_the_saddle": "C–C 1.73 Å", "log10_prefactor": 13.9}, {"step": "CHCO* → CO* + CH*", "times": "3", "rev-vdW-DF2": [-0.47, 0.44, 8.9, 9.7, 10.2], "r²SCAN+rVV10": [-0.01, 0.66, 6.5, 7.7, 8.5], "optB88-vdW": [-0.53, 0.42, 9.1, 9.8, 10.3], "RPBE": [-0.51, 0.37, 9.6, 10.3, 10.7], "bonds_at_the_saddle": "C–C 1.76 Å", "log10_prefactor": 13.5}, {"step": "CO* → CO(g)", "times": "6", "rev-vdW-DF2": [1.79, 1.79, -2.8, 0.4, 2.6], "r²SCAN+rVV10": [1.69, 1.69, -1.8, 1.2, 3.3], "optB88-vdW": [1.71, 1.71, -2.0, 1.0, 3.2], "RPBE": [1.22, 1.22, 3.2, 5.3, 6.8], "log10_prefactor": 16.1}, {"step": "CH* → C* + H*", "times": "6", "rev-vdW-DF2": [0.28, 1.03, 3.3, 5.1, 6.3], "r²SCAN+rVV10": [0.4, 1.22, 1.3, 3.4, 4.9], "optB88-vdW": [0.33, 1.09, 2.7, 4.5, 5.9], "RPBE": [0.44, 1.2, 1.6, 3.6, 5.1], "bonds_at_the_saddle": "C–H 1.66 Å", "log10_prefactor": 14.2}, {"step": "2 H* → H2*, with no saddle by assumption", "times": "21/2", "note": "Many starts of H2* fell apart as they relaxed on the learned potential PET-MAD, so the simulation lets it split and rejoin with no saddle, beside any path that has one. DFT didn't test that.", "reaction_energy_eV": {"rev-vdW-DF2": 0.81, "r²SCAN+rVV10": 0.94, "optB88-vdW": 0.78, "RPBE": 0.78}}, {"step": "H2* → H2(g)", "times": "21/2", "rev-vdW-DF2": [0.29, 0.29, 11.6, 12.0, 12.3], "r²SCAN+rVV10": [0.34, 0.34, 11.0, 11.6, 11.9], "optB88-vdW": [0.22, 0.22, 12.4, 12.7, 12.9], "RPBE": [0.02, 0.02, 13.0, 13.1, 13.1], "log10_prefactor": 14.6}, {"step": "Co* → Co(s)", "reaction_energy_eV": {"rev-vdW-DF2": -1.03, "r²SCAN+rVV10": -0.95, "optB88-vdW": -0.98, "RPBE": -0.94}}]}, {"dose": "O2", "sum": "9 O2(g) + 9 C* → 9 CO2(g)", "steps": [{"step": "O2(g) → O2*", "times": "9", "rev-vdW-DF2": [-0.83, 0.0, 5.2, 5.1, 5.1], "r²SCAN+rVV10": [-0.85, 0.0, 5.2, 5.1, 5.1], "optB88-vdW": [-0.87, 0.0, 5.2, 5.1, 5.1], "RPBE": [-0.15, 0.0, 3.5, 3.3, 3.3]}, {"step": "O2* → 2 O*, with no saddle by assumption", "times": "9", "note": "Many starts of O2* fell apart as they relaxed on the learned potential PET-MAD, so the simulation lets it split and rejoin with no saddle, beside any path that has one. DFT didn't test that.", "reaction_energy_eV": {"rev-vdW-DF2": -4.69, "r²SCAN+rVV10": -4.82, "optB88-vdW": -4.71, "RPBE": -4.36}}, {"step": "C* + O* → CO*", "times": "9", "rev-vdW-DF2": [-0.54, 1.74, -5.0, -1.8, 0.5], "r²SCAN+rVV10": [-0.79, 1.6, -3.5, -0.6, 1.5], "optB88-vdW": [-0.55, 1.76, -5.2, -1.9, 0.4], "RPBE": [-0.97, 1.66, -4.1, -1.0, 1.1], "bonds_at_the_saddle": "C–O 1.80 Å", "log10_prefactor": 13.5}, {"step": "CO* + O* → CO2*", "times": "9", "rev-vdW-DF2": [1.2, 1.43, -2.2, 0.5, 2.4], "r²SCAN+rVV10": [1.07, 1.16, 0.7, 2.8, 4.4], "optB88-vdW": [1.15, 1.41, -2.0, 0.6, 2.5], "RPBE": [0.49, 1.3, -0.8, 1.6, 3.3], "bonds_at_the_saddle": "O–C 1.59 Å", "log10_prefactor": 13.0}, {"step": "CO2* → CO2(g)", "times": "9", "rev-vdW-DF2": [0.16, 0.16, 12.5, 12.6, 12.7], "r²SCAN+rVV10": [0.23, 0.23, 11.7, 12.0, 12.1], "optB88-vdW": [0.21, 0.21, 11.9, 12.1, 12.3], "RPBE": [-0.07, 0.0, 13.0, 13.1, 13.1], "log10_prefactor": 14.0}]}]}, "competing_reactions": {"fastest_steps_of_each_reactant_and_ligand": {"Co(acac)3*": [{"step": "Co(acac)3* → Co(CH3C(O)CHC(CH2)O)(acac)2* + H*, with no saddle by assumption", "note": "Many starts of Co(acac)3* fell apart as they relaxed on the learned potential PET-MAD, so the simulation lets it split and rejoin with no saddle, beside any path that has one. DFT didn't test that.", "reaction_energy_eV": {"rev-vdW-DF2": -0.24, "r²SCAN+rVV10": -0.44, "optB88-vdW": -0.18, "RPBE": -0.1}}, {"step": "Co(acac)3* → Co(acac)2* + acac*", "values": "as above"}, {"step": "Co(acac)3* → Co(CH3C(O)CHC(CH2)O)(acac)2* + H*", "rev-vdW-DF2": [-0.24, 0.61, 7.1, 8.0, 8.7], "r²SCAN+rVV10": [-0.44, 0.97, 3.2, 4.8, 6.0], "optB88-vdW": [-0.18, 0.68, 6.4, 7.5, 8.2], "RPBE": [-0.1, 0.85, 4.5, 5.9, 6.9], "bonds_at_the_saddle": "C–H 1.46 Å", "log10_prefactor": 13.4}, {"step": "Co(acac)3* → Co(acac)3(g)", "rev-vdW-DF2": [2.61, 2.61, -7.3, -2.3, 1.2], "r²SCAN+rVV10": [3.41, 3.41, -15.9, -9.4, -4.8], "optB88-vdW": [2.55, 2.55, -6.7, -1.8, 1.6], "RPBE": [-1.96, 0.0, 13.0, 13.1, 13.1], "log10_prefactor": 20.6}], "O2*": [{"step": "O2* → 2 O*", "note": "Its lowest proposed path had no saddle. Any further barrier is the height of a pose on that path over the lowest one.", "rev-vdW-DF2": [-4.69, 0.0, 13.0, 13.1, 13.1], "r²SCAN+rVV10": [-4.82, 0.0, 13.0, 13.1, 13.1], "optB88-vdW": [-4.71, 0.0, 13.0, 13.1, 13.1], "RPBE": [-4.36, 0.0, 13.0, 13.1, 13.1], "log10_prefactor": 13.1}, {"step": "O2* → O2(g)", "rev-vdW-DF2": [0.83, 0.83, 7.4, 8.8, 9.8], "r²SCAN+rVV10": [0.85, 0.85, 7.2, 8.7, 9.7], "optB88-vdW": [0.87, 0.87, 7.0, 8.5, 9.5], "RPBE": [0.15, 0.15, 13.0, 13.1, 13.1], "log10_prefactor": 16.1}], "CH3OH*": [{"step": "CH3OH* → CH3OH(g)", "rev-vdW-DF2": [0.57, 0.57, 10.5, 11.3, 11.9], "r²SCAN+rVV10": [0.7, 0.7, 9.1, 10.2, 10.9], "optB88-vdW": [0.61, 0.61, 10.0, 11.0, 11.6], "RPBE": [0.0, 0.0, 13.0, 13.1, 13.1], "log10_prefactor": 16.4}, {"step": "acac* + CH3OH* → Hacac* + CH3O*", "rev-vdW-DF2": [-0.11, 0.35, 8.9, 9.4, 9.7], "r²SCAN+rVV10": [-0.07, 0.48, 7.5, 8.3, 8.8], "optB88-vdW": [-0.1, 0.32, 9.2, 9.6, 10.0], "RPBE": [0.08, 0.65, 5.7, 6.8, 7.5], "bonds_at_the_saddle": "O–H 1.37 Å, O–H 1.09 Å", "log10_prefactor": 12.5}, {"step": "CH3OH* → CH3O* + H*", "rev-vdW-DF2": [-0.81, 0.79, 6.4, 7.6, 8.4], "r²SCAN+rVV10": [-1.05, 0.79, 6.4, 7.6, 8.4], "optB88-vdW": [-0.78, 0.85, 5.9, 7.1, 8.0], "RPBE": [-0.53, 0.97, 4.6, 6.1, 7.1], "bonds_at_the_saddle": "O–H 1.30 Å", "log10_prefactor": 14.6}], "acac*": [{"step": "acac* + CH3OH* → Hacac* + CH3O*", "values": "as above"}, {"step": "acac* → CH3C(O)CHC(CH2)O* + H*", "values": "as above"}, {"step": "acac* + O* → CH3C(O)CHC(CH2)O* + OH*", "rev-vdW-DF2": [0.19, 1.08, 3.0, 4.8, 6.1], "r²SCAN+rVV10": [0.07, 1.05, 3.3, 5.0, 6.2], "optB88-vdW": [0.29, 1.1, 2.8, 4.6, 5.9], "RPBE": [0.4, 1.11, 2.6, 4.5, 5.8], "bonds_at_the_saddle": "C–H 1.50 Å, H–O 1.15 Å", "log10_prefactor": 14.3}]}, "the_precursor_alone": {"about": "One dose and purge of the precursor on the clean face at 400 °C, in rev-vdW-DF2's simulation.", "gases_given_off_less_taken_up_per_nm2": {"H2(g)": 14, "CO(g)": 7.7, "Co(acac)3(g)": -1.3, "CO2(g)": 0.089}, "left_on_each_nm2": {"C*": 12, "C2*": 0.11}, "one_of_its_routes": "Co(acac)3(g) → Co(s) + 6 CO(g) + 21/2 H2(g) + 9 C*", "steps": [{"step": "Co(acac)3(g) → Co(acac)3*", "values": "as above"}, {"step": "Co(acac)3* → Co(acac)2* + acac*", "values": "as above"}, {"step": "Co(acac)2* → Co(CH3C(O)CHC(CH2)O)(acac)* + H*", "values": "as above"}, {"step": "Co(CH3C(O)CHC(CH2)O)(acac)* → Co(acac)* + CH3C(O)CHC(CH2)O*", "values": "as above"}, {"step": "Co(acac)* → Co(CH3C(O)CHC(CH2)O)* + H*", "values": "as above"}, {"step": "Co(CH3C(O)CHC(CH2)O)* → Co* + CH3C(O)CHC(CH2)O*", "values": "as above"}, {"step": "acac* → CH3C(O)CHC(CH2)O* + H*", "values": "as above"}, {"step": "CH3C(O)CHC(CH2)O* → CH2C(O)CHC(CH2)O* + H*", "times": "3", "values": "as above"}, {"step": "CH2C(O)CHC(CH2)O* → CH2C(O)CHC(CH)O* + H*", "times": "3", "values": "as above"}, {"step": "CH2C(O)CHC(CH)O* → CH2C(O)CHC(C)O* + H*", "times": "3", "values": "as above"}, {"step": "CH2C(O)CHC(C)O* → CC(O)CHCO* + CH2*", "times": "3", "rev-vdW-DF2": [0.73, 0.98, 3.9, 5.6, 6.8], "r²SCAN+rVV10": [1.36, 1.36, -0.2, 2.2, 3.9], "optB88-vdW": [0.77, 1.02, 3.5, 5.2, 6.5], "RPBE": [0.57, 1.0, 3.7, 5.4, 6.6], "bonds_at_the_saddle": "C–C 2.04 Å", "log10_prefactor": 14.2}, {"step": "CC(O)CHCO* → OCCHCO* + C*", "times": "3", "rev-vdW-DF2": [-0.1, 0.62, 6.8, 7.9, 8.6], "r²SCAN+rVV10": [0.21, 0.81, 4.8, 6.2, 7.2], "optB88-vdW": [-0.12, 0.62, 6.8, 7.9, 8.6], "RPBE": [0.04, 0.74, 5.5, 6.8, 7.7], "bonds_at_the_saddle": "C–C 1.92 Å", "log10_prefactor": 13.3}, {"step": "OCCHCO* → CHCO* + CO*", "times": "3", "values": "as above"}, {"step": "CHCO* → CO* + CH*", "times": "3", "values": "as above"}, {"step": "CO* → CO(g)", "times": "6", "values": "as above"}, {"step": "CH2* → CH* + H*", "times": "3", "rev-vdW-DF2": [-0.38, 0.19, 11.6, 11.9, 12.1], "r²SCAN+rVV10": [-0.24, 0.37, 9.7, 10.3, 10.7], "optB88-vdW": [-0.37, 0.22, 11.3, 11.6, 11.8], "RPBE": [-0.31, 0.25, 11.0, 11.4, 11.6], "bonds_at_the_saddle": "C–H 1.58 Å", "log10_prefactor": 13.5}, {"step": "CH* → C* + H*", "times": "6", "values": "as above"}, {"step": "2 H* → H2*, with no saddle by assumption", "times": "21/2", "values": "as above"}, {"step": "H2* → H2(g)", "times": "21/2", "values": "as above"}, {"step": "Co* → Co(s)", "values": "as above"}]}, "by_thermodynamics": {"about": "Each reactant's most favourable overall reaction by itself or with the film, whatever its rate, among the calculated solids and this network's gases, by rev-vdW-DF2's free energy at 300 °C.", "Co(acac)3": {"reaction": "Co(acac)3(g) → Co(s) + 27/4 C(s) + 3 CO2(g) + 21/4 CH4(g)", "electronic energy, and free energy at 200, 300 and 400 °C with each gas at 1 bar, in eV": {"rev-vdW-DF2": [-3.37, -8.51, -9.47, -10.42], "r²SCAN+rVV10": [-2.88, -8.03, -8.99, -9.93], "optB88-vdW": [-3.19, -8.34, -9.3, -10.24], "RPBE": [-4.44, -9.58, -10.55, -11.49]}, "agreement": "The functionals agree on the sign at 300 °C, where they differ by up to 1.56 eV, or 16% of its mean size."}, "O2": {"reaction": "3/2 Co(s) + O2(g) → 1/2 Co3O4(s)", "electronic energy, and free energy at 200, 300 and 400 °C with each gas at 1 bar, in eV": {"rev-vdW-DF2": [-4.09, -3.09, -2.89, -2.7], "r²SCAN+rVV10": [-5.02, -4.02, -3.82, -3.63], "optB88-vdW": [-4.46, -3.46, -3.26, -3.07], "RPBE": [-3.03, -2.03, -1.83, -1.63]}, "agreement": "The functionals agree on the sign at 300 °C, where they differ by up to 1.99 eV, or 67% of its mean size."}, "CH3OH": {"reaction": "CH3OH(g) → 1/4 CO2(g) + 3/4 CH4(g) + 1/2 H2O(g)", "electronic energy, and free energy at 200, 300 and 400 °C with each gas at 1 bar, in eV": {"rev-vdW-DF2": [-0.68, -0.99, -1.04, -1.09], "r²SCAN+rVV10": [-0.7, -1.01, -1.06, -1.11], "optB88-vdW": [-0.68, -0.99, -1.04, -1.1], "RPBE": [-0.78, -1.09, -1.15, -1.2]}, "agreement": "The functionals agree on the sign at 300 °C, where they differ by up to 0.11 eV, or 10% of its mean size."}}, "decomposition_in_the_gas": {"method": "Single points in Gaussian bases in our DFT code, on PBE0-D3(BJ) structures, for the single steps that a search with the learned potential OrbMol-v2 found likeliest. Saddles have transition-state theory's rates, and bonds that break without one a ceiling, from rejoining at every collision. The rates are for 10 Pa of the vapour in 100 Pa of N2, and are forward ones alone, so less is lost where the products rejoin. Surfaces, chains and routes of several steps aren't counted, and can be far faster. Against 5 measured rates of silanes' and aluminium alkyls' eliminations at high pressure, the rates were off by a mean factor of 18.1 in ωB97M-V, 19.8 in PBE0-D3(BJ) and 86.0 in r²SCAN-D4. As free-energy barriers, in ωB97M-V, 8 differences between them of over 0.2 eV (0.68 on average) were 29% off, and 100% had the right sign. So ωB97M-V missed our pass mark (tenfold, with differences under 50% off and 85% right in sign). No transition metal's rate was checked, nor the slowing at low pressure. These rates aren't in the simulation.", "Co(acac)3": {"fastest_at_400_°C": "Co(acac)3 → Co(acac)2 + acac", "doubts": ["Some of these results are doubtful; see the notes after them."], "log10 of a ceiling on the calculated channels' forward rate per second at 200, 300 and 400 °C": {"ωB97M-V": [3.7, 6.5, 6.8], "PBE0-D3(BJ)": [6.1, 6.8, 6.8], "r²SCAN-D4": [-4.1, 0.7, 4.1], "ωB97M(2)": [-4.9, 0.1, 3.5]}, "notes_on_the_results": {"doubts": ["The fastest channel, Co(acac)3 → Co(acac)2 + acac, needs a change of spin, so its real rate may be lower by many powers of ten."]}}, "O2": {"fastest_at_400_°C": "O2 → 2 O", "log10 of a ceiling on the calculated channels' forward rate per second at 200, 300 and 400 °C": {"ωB97M-V": [-48.3, -38.7, -32.0], "PBE0-D3(BJ)": [-49.1, -39.4, -32.5], "r²SCAN-D4": [-51.4, -41.2, -34.1], "ωB97M(2)": [-47.9, -38.4, -31.7], "CCSD(T)": [-45.8, -36.6, -30.2]}}, "CH3OH": {"fastest_at_400_°C": "CH3OH → CH3 + OH", "log10 of a ceiling on the calculated channels' forward rate per second at 200, 300 and 400 °C": {"ωB97M-V": [-27.2, -20.1, -15.0], "PBE0-D3(BJ)": [-26.3, -19.3, -14.4], "r²SCAN-D4": [-24.5, -17.9, -13.2], "ωB97M(2)": [-27.5, -20.3, -15.2], "CCSD(T)": [-26.8, -19.7, -14.8]}}}}, "simulated_growth": {"about": "Simulated every 25 °C. Growth is the metal's atoms a nm² in the last cycle, and counts from 0.15. It's unlimited, as in chemical vapour deposition, if it's over 30 or if a dose of the precursor by itself still deposits over a quarter as much after 200 to 1,900 s of it, on the shared steps, which lack any traps or routes that this cycle's add. That deposit may then still be changing, by tenfold or more. What one reactant deposits otherwise is named at about that share, and etching is a net loss of the metal. Such rates assume an endless supply of gas. Self-limited growth needn't be saturated, since the cycle may clear the residues that stop a reactant by itself. A window is where growth is self-limited, the metal's share of the deposit is within 9 at.% of the film's, the precursor doesn't go on depositing with its residues, and no foreign solid is named. One is named only if it's favoured at the end of every dose (in unlimited growth, of the precursor's), among the elements and the incomplete set of compounds, nearly all binary, that were calculated. The face also has to hold over one atom a nm² of each of its foreign elements, even if only in whole ligands, so a solid may be favoured within a window too. Of several, the one that gains most for each of its atoms is named, though another may be more stable. All four functionals put every checked deposition from a halide, a carbonyl or RuO4 too far uphill, by about half of its enthalpy's mean size, so a lack of growth, or etching, may be false even where they agree.", "doubt": "With no Hubbard U, rev-vdW-DF2 forms CoO from its elements with a static energy of -1.58 eV, 32% less in size than r²SCAN+rVV10's -2.33, so it may miss an oxide. As the precursor lands, a ligand already lets go of much of its hold on the metal, so its binding includes that, and its first barriers aren't those of the whole molecule. Whether a search finds such a form is partly chance, and can make similar precursors' binding differ by over 2 eV. The precursor's carbon has no sink in the model's main runs, so any that stays shuts the face, and limits the growth by assumption. A lack of deposition by the precursor alone, or a window's upper end, is therefore no sign that it's stable. In the other limit, if its carbon can also become graphite with no barrier, which may be too easy, the precursor alone first goes on depositing at 175 °C in rev-vdW-DF2. Only bare C atoms and chains become graphite, so any other fragments can jam the face, and delay that by over 100 K. CoO leaves as fast as its vapour pressure in the model allows at 650 °C in RPBE. That rate is an upper bound, and the pressure can be several powers of ten off, so any etching, onset or end of growth there is unsure. Near or below the simulated amounts of C*, DFT's layers rebuild the face or react, so their saturation is unsure, and a real face may go on reacting. Whether rev-vdW-DF2 has a window rests on which adsorbates are assumed to crowd each other.", "rev-vdW-DF2": {"outcomes": {"50 to 100 °C": "no growth of Co, with solid Co3O4 favoured", "125 to 175 °C": "no growth of Co", "200 to 650 °C": "self-limited growth"}, "°C": [100, 150, 200, 250, 300, 350, 400], "Co in a cycle": [0, 0.018, 0.58, 1.4, 1.3], "Co from the precursor alone, with no sink for its carbon": [0, 0.0053, 0, 0, 0, 0, 0], "Co from the precursor alone, if its residues can form solids, and its carbon graphite, with no barrier": [0, 0.031, 1.4, 28, 280, 1900, 8900], "C left in broken ligands by its first dose": [12, 11, 11, 14, 13, 12, 12], "at_175_°C_where_the_cycles_give_no_growth": {"left_on_each_nm2": {"CO*": 9.4, "O*": 4.7}, "most_limiting_step": "CO* → CO(g), in the dose and purge of Co(acac)3. Its barrier on the bare face is 1.79 eV. Made ten times faster both ways, it raises the growth a few cycles later from 0.12 to 0.71, the most of 44 tried that pile up no residue. Over the last 20 of 200 more cycles the mean growth is 0.71 with that haste, and 0.12 without."}}, "r²SCAN+rVV10": {"outcomes": {"50 to 100 °C": "no growth of Co, with solid Co3O4 favoured", "125 °C": "no growth of Co, with solid C favoured", "150 °C": "self-limited growth, with solid C favoured", "175 to 650 °C": "self-limited growth"}, "°C": [100, 150, 200, 250, 300, 350, 400], "Co in a cycle": [0, 0.58, 1.0], "Co from the precursor alone, with no sink for its carbon": [0.014, 0.0075, 0, 0, 0, 0, 0], "Co from the precursor alone, if its residues can form solids, and its carbon graphite, with no barrier": [0.014, 0.025, 0.29, 2.1, 17, 21, 8.3], "C left in broken ligands by its first dose": [5.4, 10, 12, 12, 11, 10, 9.0], "at_125_°C_where_the_cycles_give_no_growth": {"left_on_each_nm2": {"O*": 4.5, "CO*": 4.1, "CH3CCH*": 1.9, "H*": 1.2}, "most_limiting_step": "CHCC* → C2* + CH*, in the dose and purge of O2. Its barrier on the bare face is 1.14 eV. Made ten times faster both ways, it raises the growth a few cycles later from 0.088 to 0.16, the most of 51 tried that pile up no residue. Over the last 20 of 200 more cycles the mean growth is 0.16 with that haste, and 0.088 without."}}, "optB88-vdW": {"outcomes": {"50 to 100 °C": "no growth of Co, with solid Co3O4 favoured", "125 to 150 °C": "no growth of Co", "175 to 650 °C": "self-limited growth"}, "°C": [100, 150, 200, 250, 300, 350, 400], "Co in a cycle": [0, 0.082, 1.2, 1.2, 1.1], "Co from the precursor alone, with no sink for its carbon": [0, 0, 0, 0, 0, 0, 0], "Co from the precursor alone, if its residues can form solids, and its carbon graphite, with no barrier": [0.0068, 0.15, 5.7, 88, 420, 65, 2.2], "C left in broken ligands by its first dose": [11, 11, 12, 12, 11, 10, 12], "at_150_°C_where_the_cycles_give_no_growth": {"left_on_each_nm2": {"CO*": 9.4, "O*": 4.7}, "most_limiting_step": "CO* → CO(g), in the dose and purge of Co(acac)3. Its barrier on the bare face is 1.71 eV. Made ten times faster both ways, it raises the growth a few cycles later from 0.082 to 0.51, the most of 46 tried that pile up no residue. Over the last 20 of 200 more cycles the mean growth is 0.51 with that haste, and 0.082 without."}}, "RPBE": {"outcomes": {"50 to 500 °C": "no growth of Co, with solid Co3O4 favoured", "525 to 650 °C": "no growth of Co"}, "°C": [100, 150, 200, 250, 300, 350, 400], "Co in a cycle": [0, 0, 0, 0, 0, 0, 0], "Co from the precursor alone, with no sink for its carbon": [0, 0, 0, 0, 0, 0, 0], "Co from the precursor alone, if its residues can form solids, and its carbon graphite, with no barrier": [0, 0, 0, 0, 0, 0, 0], "C left in broken ligands by its first dose": [0, 0, 0, 0, 0, 0, 0], "at_400_°C_where_the_cycles_give_no_growth": {"left_on_each_nm2": {"O*": 9.6}}}, "rev-vdW-DF2, if every adsorbate crowds every other": {"50 to 75 °C": "no growth of Co, with solid C favoured", "100 to 650 °C": "no growth of Co, with solid Co3O4 favoured"}}, "one_simulated_cycle": {"about": "Cycle 3 of rev-vdW-DF2's simulation at 300 °C, on each nm². Only the largest amounts are given.", "doses": [{"dose": "Co(acac)3", "gases_given_off_less_taken_up": {"H2(g)": 14, "CO(g)": 7.2, "Co(acac)3(g)": -1.3, "CO2(g)": 0.0098}, "left_after_its_purge": {"C*": 14, "O*": 0.88, "C2*": 0.053}}, {"dose": "O2", "gases_given_off_less_taken_up": {"O2(g)": -20, "CO2(g)": 14}, "left_after_its_purge": {"O*": 14}}, {"dose": "CH3OH", "gases_given_off_less_taken_up": {"H2(g)": 780, "CH3OH(g)": -390, "CO(g)": 370, "CO2(g)": 14, "H2O(g)": 1.1, "HCHO(g)": 0.12}, "left_after_its_purge": {"C*": 0.78}}]}, "simulated_window_up_to_400_°C": {"rev-vdW-DF2": "200 to 400 °C", "r²SCAN+rVV10": "175 to 400 °C", "optB88-vdW": "175 to 400 °C", "RPBE": "none", "agreement": "The functionals disagree on whether there is one.", "rev-vdW-DF2, if every adsorbate crowds every other": "none", "what the precursor's own deposition leaves of each window if its carbon can also become graphite with no barrier": {"rev-vdW-DF2": "none", "r²SCAN+rVV10": "175 °C", "optB88-vdW": "none"}, "caveat": "Within rev-vdW-DF2's window, a long dose of the precursor by itself favours solid C. It might go on decomposing on that solid, which the model can't show, so a real window may end far lower.", "solids_within_a_cycle": "At 300 °C rev-vdW-DF2 favours solid C after Co(acac)3, by 0.76 eV an atom; and Co3O4 after O2, by 0.73 eV an atom; and C after CH3OH, by 0.45 eV an atom. The model keeps such atoms on top, for another dose to remove, so a real film may be less pure, or that solid.", "self-limited growth, without the window's other conditions": {"rev-vdW-DF2": "200 to 400 °C", "r²SCAN+rVV10": "150 to 400 °C", "optB88-vdW": "175 to 400 °C", "RPBE": "none"}}}